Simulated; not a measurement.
{"formula": "NaF2", "space_group": "Immm", "property": "magnetic ordering temperature, exchange couplings and magnons", "method": {"name": "r²SCAN linear response, with a classical Monte Carlo", "program": "The DFT code and UppASD 6.0.2", "known_error": "Our tests had too few crystals with such spins to give its error."}, "notes": ["The spins are turned slightly, with all the electrons free to relax, and the energy is mapped on E = −Σ J e·e over pairs of unit vectors, so a positive J favours parallel spins.", "The response is on a k-mesh of 256 points, with 72 empty bands and a smearing of 0.05 eV.", "The Curie–Weiss temperature is much rougher than an ordering temperature, and can have the wrong sign where couplings compete.", "With the same couplings, quantum spins S would have mean-field and Curie–Weiss temperatures (S + 1)/S times as large as these classical ones.", "The remaining notes are on the crystal's structure and ground state.", "Where the moments lie on non-metals, the gap in r²SCAN can be far narrower than a hybrid functional's.", "r²SCAN can choose the wrong magnetic order, or give one to a crystal that really has none."], "caution": "Some of these results are doubtful; see the notes after them.", "structure": {"cell": {"a": 4.095, "b": 4.295, "c": 4.296}, "sites": [["Na", "2a", 0, 0, 0], ["F", "4h", 0, 0.2272, 0.5]], "relaxed_in": "r²SCAN", "starting_structure": "a calculated one from the Alexandria database"}, "values": {"neel_temperature_K": null}, "ground_state": {"method": "r²SCAN", "program": "dft", "energy_above_hull_meV_per_atom": 6, "magnetic_order": "antiferromagnetic"}, "notes_on_the_results": {"notes": ["None of the figures below is given as a value, since its spins lie on molecules or small clusters, whose atoms turn together, and the model takes each atom for a spin of its own.", "In this calculation it is an insulator. Its spins are F 0.42 μB, with what they induce around them.", "The chief couplings in meV, each with the first atom's number of such neighbours and how their spins lie: F–F +253.5 (1 at 1.95 Å, parallel), +15.9 (1 at 2.34 Å, opposed), −0.48 (4 at 2.97 Å, half opposed), +0.34 (8 at 3.66 Å, half opposed), −0.01 (2 at 4.09 Å, parallel), −21.9 (2 at 4.30 Å, opposed), 0.0 (2 at 4.30 Å, opposed).", "All of one atom's couplings add up to: F +290 meV. In such a sum each counts as positive where it favours this order. The model fades them out between 7 and 14 Å, and each sum is of the faded ones, though the chief couplings are given whole. In the model, parallel spins lie 34 meV per spin above this order, with the structure held.", "This order isn't quite stable in the model, but cooling it in UppASD finds nothing that is lower by a thousandth of its energy.", "In a classical Monte Carlo (UppASD) it orders at 25 K, against 1120 K in mean field. Its couplings of over a twentieth of the strongest join the spins only into chains. The Monte Carlo's figure then rests on what little holds the order together, and on the shape of the sample that was simulated, so it isn't given as a value. Whether and where the real crystal orders would also depend on quantum fluctuations and on the anisotropy, which is left out. The Curie–Weiss temperature is +858 K for these classical spins.", "Magnons, by UppASD's linear spin-wave theory without anisotropy: their band is 2590 meV wide, and long waves travel at 120 km/s in the fastest direction. The long waves' speed in the slowest direction couldn't be settled. The highest magnons lie above this calculation's gap of about 2.24 eV, though the theory assumes that they lie far below the electrons' own excitations. So their bandwidth may be far too high.", "The remaining notes are on the crystal's structure and ground state.", "The crystal's relaxation began in space group C2/m with 3 atoms in the primitive cell, and ended within 0.03 Å of the higher symmetry of space group Immm."]}, "run_times": {"this_property": ["r²SCAN single point (6 atoms, 240 k-points, spin-polarised, light settings): 5 s on 4 vCPUs (Intel Xeon).", "r²SCAN single point with exchange couplings (6 atoms, 256 k-points, spin-polarised): 7.2 min on 4 vCPUs (Intel Xeon).", "UppASD, classical Heisenberg Monte Carlo temperature scan with the model's ground state and spin waves (4 spins and 1,232 couplings per cell, supercells of some thousands of spins): 32 s on 16 vCPUs (AMD EPYC).", "Together these used 38 vCPU-minutes."]}}